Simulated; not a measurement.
{"formula": "MnCr2S4", "space_group": "Fd-3m", "property": "sound speeds, the Debye temperature, and rough estimates of the thermal conductivity", "method": {"name": "Christoffel's equation for sound, starting from the crystal as relaxed in revTPSS", "program": "VASP 6.6.1", "in_general": "The elastic constants, from strained cells in the ground state's own method, give the speeds and the Debye temperature. Cahill's model gives the conductivity of a glass, and Slack's formula a rough one for the crystal, with no scattering calculated and the anharmonicity guessed from Poisson's ratio. In our test on 51 measured crystals, with r²SCAN's elastic constants, Slack's was typically off by a factor of 2.6, either way. The ground state's own program gives the stresses. Our own scripts fit the elastic constants to them, and apply the published formulas."}, "structure": {"origin_choice": 2, "cell": {"a": 10.028}, "sites": [["Mn", "8a", 0.125, 0.125, 0.125], ["Cr", "16d", 0.5, 0.5, 0.5], ["S", "32e", 0.2611, 0.2611, 0.2611]], "relaxed_in": "revTPSS", "starting_structure": "a measured one from the Crystallography Open Database"}, "values": {"longitudinal_sound_speed_of_a_polycrystal_in_km/s": null, "shear_sound_speed_of_a_polycrystal_in_km/s": null, "Debye_mean_of_the_sound_speeds_in_km/s": null, "highest_sound_speed_in_any_direction_in_km/s": null, "lowest_sound_speed_in_any_direction_in_km/s": null, "acoustic_impedance_of_a_polycrystal_in_MRayl": null, "Debye_temperature_from_the_elastic_constants_in_K": null, "least_lattice_thermal_conductivity_at_300_K_by_Cahill's_model_in_W/(m_K)": null, "lattice_thermal_conductivity_at_300_K_by_Slack's_formula_in_W/(m_K)": null}, "notes_on_the_results": {"notes": ["Sound, from the elastic constants by VASP's revTPSS: not settled. The energy jumps in a strained cell, as it does where the electrons end in another state, so the stresses give no reliable elastic constants."]}, "run_times": {"this_calculation": ["The learned potential PET-OMat, finite-difference Hessian to precondition DFT's relaxation, 3 runs (14 atoms): 9 to 11 s each on 4 vCPUs (Intel Xeon), summing to 29 s.", "VASP, revTPSS relaxation in a fixed cell for the elastic constants, 2 runs (14 atoms, 8×8×8 k-mesh, spin-polarised): 3.2 h (4 steps) and 4.5 h (3 steps) on 32 vCPUs.", "VASP, revTPSS relaxation in a fixed cell for the elastic constants (14 atoms, 8×8×8 k-mesh, spin-polarised, 1 step): 18 min on 16 vCPUs (AMD EPYC).", "Together these used 251 vCPU-hours."]}}